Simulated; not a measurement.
{"formula": "SbSeI", "space_group": "Pnma", "property": "Seebeck coefficient against doping and temperature", "of": {"carriers": "electrons"}, "method": {"name": "Boltzmann equation at a constant relaxation time, on HSE06's bands with spin–orbit coupling, as our own script fitted them to its levels and r²SCAN's", "program": "The DFT code and BoltzTraP2 26.3.1", "known_error": "In our only tests with gaps over 1 eV in r²SCAN, on three oxides and TiCoSb, whose gaps reach 2.2 eV, it fell short of all 14 measured coefficients, typically by a third. Our checks add no k-points between the lines that a note describes, so a value can occasionally be off by several times what they show, above all where many bands cross near an edge, as in a supercell."}, "notes": ["Each mass is that of one parabolic band with as many electrons and the same conductivity or Seebeck coefficient.", "The values without an axis are for grains of all orientations side by side.", "While one sign of carrier conducts, the coefficient depends on how the relaxation time changes with energy, and not on its length. The second set of values has scattering in proportion to the density of states, which in doped crystals missed measurements by more, nearly always falling short, and sometimes had the wrong sign.", "The highest power factor is sought among the dopings of 10¹⁷ to 10²¹ per cm³ that give the coefficient the carriers' own sign, and leave the Fermi level within 0.5 eV of the gap.", "Doping only moves the Fermi level in the static crystal's bands, which is crude at 10²¹ per cm³. Phonon drag and polarons are left out, and whether the crystal can be so doped or so heated isn't calculated.", "The remaining notes are on the crystal's structure and ground state.", "The gap in r²SCAN+rVV10 is typically 20 to 30% too narrow, by our tests.", "With spin–orbit coupling a gap in r²SCAN+rVV10 is usually too narrow, so it needn't be nearer the real one than the gap without."], "values": {"net_doping_per_cm3": [1e+18, 1e+19, 1e+20, 1e+21], "seebeck_coefficient_microvolt_per_K": {"300 K": [-501, -305, -128, -18], "600 K": [-584, -386, -194, -42], "900 K": [-629, -431, -236, -67]}, "seebeck_coefficient_with_scattering_by_density_of_states_microvolt_per_K": {"300 K": [-453, -257, -83, 13], "600 K": [-538, -341, -153, -2], "900 K": [-586, -388, -194, -23]}, "seebeck_coefficient_by_axis_microvolt_per_K": {"a": {"300 K": [null, null, null, -39], "600 K": [null, null, -188, -83], "900 K": [-636, -439, -248, -115]}, "b": {"300 K": [-506, -310, -133, -15], "600 K": [-589, -392, -200, -37], "900 K": [-631, -433, -237, -60]}, "c": {"300 K": [-494, -298, -120, -19], "600 K": [-573, -376, -184, -43], "900 K": [-619, -421, -226, -67]}}, "conductivity_over_relaxation_time_1e18_per_ohm_m_s": {"300 K": [0.075, 0.74, 6.6, 34], "600 K": [0.06, 0.6, 5.6, 32], "900 K": [0.05, 0.49, 4.7, 30]}, "conductivity_over_relaxation_time_by_axis_1e18_per_ohm_m_s": {"a": {"300 K": [null, null, null, 7.9], "600 K": [null, null, 1.3, 8.5], "900 K": [0.012, 0.12, 1.1, 8.8]}, "b": {"300 K": [0.14, 1.4, 13, 72], "600 K": [0.12, 1.2, 11, 67], "900 K": [0.099, 0.98, 9.4, 60]}, "c": {"300 K": [0.065, 0.64, 5.5, 23], "600 K": [0.048, 0.48, 4.3, 22], "900 K": [0.038, 0.38, 3.5, 21]}}, "undoped_seebeck_coefficient_microvolt_per_K": {"900 K": -610}, "undoped_seebeck_coefficient_with_scattering_by_density_of_states_microvolt_per_K": {"900 K": -969}, "undoped_seebeck_coefficient_by_axis_microvolt_per_K": {"a": {"900 K": null}, "b": {"900 K": -688}, "c": {"900 K": -540}}, "undoped_conductivity_over_relaxation_time_1e18_per_ohm_m_s": {"900 K": 0.00027}, "undoped_conductivity_over_relaxation_time_by_axis_1e18_per_ohm_m_s": {"a": {"900 K": 7.9e-05}, "b": {"900 K": 0.00051}, "c": {"900 K": 0.00021}}, "undoped_carriers_of_each_sign_per_cm3": {"900 K": 4300000000000000.0}, "fermi_level_above_the_conduction_band_bottom_eV": {"300 K": [-0.09, -0.03, 0.05, 0.28], "600 K": [-0.24, -0.12, 0.02, 0.27], "900 K": [-0.41, -0.23, -0.04, 0.25]}, "conductivity_mass_in_electron_masses": {"300 K": [0.38, 0.38, 0.42, 0.83], "600 K": [0.47, 0.47, 0.51, 0.87], "900 K": [0.57, 0.57, 0.6, 0.94]}, "seebeck_mass_in_electron_masses": {"300 K": [1.1, 1.1, 1.1, 0.59], "600 K": [1.0, 1.0, 0.99, 0.71], "900 K": [0.95, 0.95, 0.93, 0.77]}, "highest_power_factor_over_relaxation_time_1e10_W_per_m_K2_s": {"300 K": 11, "600 K": 21, "900 K": 28}, "doping_at_that_power_factor_per_cm3": {"300 K": 7e+19, "600 K": 1e+20, "900 K": 2e+20}, "seebeck_coefficient_at_that_power_factor_microvolt_per_K": {"300 K": -154, "600 K": -170, "900 K": -179}, "gap_of_these_bands_eV": 1.81}, "structure": {"cell": {"a": 8.833, "b": 4.14, "c": 10.506}, "sites": [["Sb", "4c", 0.1151, 0.25, 0.1293], ["Se", "4c", 0.3355, 0.25, 0.4539], ["I", "4c", 0.0158, 0.25, 0.6744]], "relaxed_in": "r²SCAN+rVV10", "starting_structure": "a measured one from the Crystallography Open Database"}, "ground_state": {"method": "r²SCAN+rVV10", "program": "dft", "energy_above_hull_meV_per_atom": 0, "magnetic_order": "none"}, "notes_on_the_results": {"notes": ["The bands are r²SCAN's, corrected by a fit to HSE06's own levels at 36 k-points. Near the edges the fit misses a point that is left out of it by about 3 meV, on average.", "The bands have a gap of 1.81 eV, against a gap of 1.49 eV in r²SCAN with spin–orbit coupling.", "Within 0.3 eV of their bottom, the conduction bands have minima at a point near k = (0.33, 0, 0.42) (4 valleys), at the zone-boundary point k = (0.5, 0, 0.5) (one valley, 0.02 eV higher) and at a point near k = (0.38, 0.2, 0) (4 valleys, 0.29 eV higher). Here k is in the reciprocal axes of the conventional cell. Valleys with a barrier of under 15 meV between them count as one. Where two bands cross, the interpolation can make the crossing look like a valley.", "The sums count the calculated bands' states within 1.2 eV of the band edges, with BoltzTraP2's limit on the Fermi function's argument (fd._FD_XMAX) set to 60. For the second set, our script finds the mean squared velocity at each energy in bins of 0.005 meV, on up to eight randomly shifted k-meshes.", "BoltzTraP2 interpolated the bands from 985 k-points that symmetry leaves distinct, and misses further points near the edges by about 1 meV. The crystal's lattice planes lie up to 10.5 Å apart, so each k-point near a band edge was put on a line of 12 across the zone, at right angles to those planes. As a check, the sums were repeated with lines of half as many, and with a Fourier series that is smoother from one line to the next, each time with other random shifts. That changes the given tables of Seebeck coefficients and conductivities by 5% or less, with a coefficient's size taken as at least 86 μV/K and at most 500. Any that it changes by over 5%, or doesn't give, is null, as is an axis's coefficient wherever its conductivity is. So is any mass or power factor that rests on one, or itself changes by over 10%, or whose best doping isn't settled.", "The undoped values hang on the gap, and the coefficient above all on the assumption that electrons and holes have the same relaxation time. At 900 K they hold only for a perfect crystal, since a real one's defects can outnumber so few carriers. At 300 and 600 K so few carriers cross the gap that they aren't given."]}, "run_times": {"this_property": ["r²SCAN single point, 2 runs (12 atoms): 7 s (36 k-points) and 10 s (108 k-points) on 4 vCPUs (AMD EPYC).", "r²SCAN single point with band energies, 2 runs (12 atoms, 36 k-points): 11 s (bands at 68 k-points) and 27 s (bands at 49 k-points) on 16 vCPUs.", "r²SCAN single point with band energies, 2 runs (12 atoms, 36 k-points): 9 s (bands at 17 k-points) and 10 s (bands at 31 k-points) on 4 vCPUs (AMD EPYC).", "r²SCAN+SOC single point with band energies, 9 runs (12 atoms, 36 k-points): from 22 s (bands at 6 k-points) to 1.8 min (bands at 74 k-points) on 16 vCPUs (Intel Xeon), summing to 11 min.", "Gaussian-process model of a hybrid's correction to the bands, 3 runs: 3 s each on 4 vCPUs (Intel Xeon), summing to 9 s.", "HSE06+SOC single point with band energies, 3 runs (12 atoms, 8 k-points, light settings): from 2.3 min to 3.4 min (both of those: bands at 9 k-points) on 32 vCPUs (Intel Xeon), summing to 8.6 min.", "r²SCAN+SOC single point with band energies, 8 runs (12 atoms, 36 k-points): from 52 s to 2.2 min (both of those: bands at 73 k-points) on 16 vCPUs (Intel Xeon), summing to 13 min.", "BoltzTraP2, band interpolation and Boltzmann transport, 3 runs (12 atoms, 14 bands): from 27 s to 58 s (both of those: 985 irreducible k-points) on 4 vCPUs, summing to 2.1 min.", "BoltzTraP2, band interpolation and search for valleys (12 atoms, 14 bands, 409 irreducible k-points): 16 s on 4 vCPUs (Intel Xeon).", "Together these used 11 vCPU-hours."]}}